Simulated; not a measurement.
{"formula": "GaAl2P3", "space_group": "Cc", "property": "point defect", "of": {"defect": "interstitial P"}, "method": {"name": "HSE06 supercell at one k-point, with the atoms held where r²SCAN left them after a search in PBEsol, and corrected for its size", "program": "VASP 6.6.1, with our DFT code for the band gap and the permittivities, and pydefect 0.10.1 for the correction", "known_error": "This sort of defect wasn't checked systematically, but donors' levels deeper than 0.1 eV were 0.3 eV from measured ones on average, and anion vacancies' 0.5 eV."}, "notes": ["Only its likeliest places were calculated, so a lower one may have been missed. Only the nearest neighbours are listed, so longer bonds may be left out.", "The remaining notes are on the crystal's structure and ground state.", "The gap in r²SCAN is typically 20 to 30% too narrow, by our tests."], "values": {"host_band_gap_eV": 2.29, "stable_charges": [1, -1], "further_charges_may_be_stable": true, "transition_levels": [{"charges": "+1/-1", "above_valence_band_eV": 1.25, "below_conduction_band_eV": 1.04}]}, "structure": {"cell": {"a": 6.702, "b": 11.606, "c": 6.701, "beta": 109.48}, "sites": [["Ga", "4a", 0, 0.083, 0], ["Al", "4a", 0.0002, 0.2499, 0.5001], ["Al", "4a", 0.4996, 0.0834, 0.5], ["P", "4a", 0.3749, 0.4168, 0.1252], ["P", "4a", 0.3752, 0.2503, 0.6251], ["P", "4a", 0.3749, 0.0834, 0.125]], "relaxed_in": "r²SCAN", "starting_structure": "a calculated one from the Alexandria database"}, "ground_state": {"method": "r²SCAN", "program": "our DFT code", "energy_above_hull_meV_per_atom": 3, "magnetic_order": "none"}, "notes_on_the_results": {"notes": ["Charges from +3 to −3 were calculated, in a supercell of 48 atoms whose images lie 10.2 Å apart. There, at one mean-value k-point, away from Γ, VASP relaxed 24 defect structures with PBEsol, and then, with r²SCAN, the best at each charge that the defect held. A relaxation stops, often at its first step in the second functional, once it is predicted to gain under 4 meV more in the first or 8 meV in the second, and that gain is counted. One that runs out of steps may have up to 50 meV left. The size correction (after Kumagai and Oba) uses a static permittivity of 10.1.", "VASP then ran HSE06 on five of the defect's structures and on the perfect cell, with the atoms held. Those are the states that were stable in r²SCAN or might become so, and the hybrid hasn't tested any other charge. The valence-band top is the perfect cell's highest level, moved by r²SCAN's step from its k-point to the true top, and the gap of 2.3 eV is HSE06's by our DFT code.", "As the Fermi level rises through the gap, the defect's charge goes from +1 to −1. (+1/−1) lies 1.25 eV above the valence-band top and 1.04 eV below the conduction-band bottom. It takes more than one electron at once, but there the charge 0 lies 0.01 eV higher, so near that a negative U isn't shown.", "Counting from the valence-band top, the study from r²SCAN's energies, in the same gap, has (+1/0) at 1.18 eV; (0/−1) at 1.26 eV.", "At a charge of −1, it has 1 P at 2.18 Å, 1 Ga at 2.22 Å and 2 Al at 2.51 to 2.55 Å, and one P atom has moved 1.0 Å away from it. At a charge of +1, it has 2 P at 2.19 to 2.24 Å and 1 Ga at 2.22 Å, and one Ga atom has moved 1.0 Å away from it."]}, "run_times": {"this_property": ["Our DFT code, r²SCAN single point (12 atoms, 36 k-points): 8 s on 4 vCPUs (AMD EPYC).", "Our DFT code, HSE06 single point with band energies (12 atoms, 36 k-points, bands at 2 k-points): 63 s on 16 vCPUs (AMD EPYC).", "Our DFT code, r²SCAN single point with band energies (12 atoms, 84 k-points, bands at 4 k-points): 11 s on 4 vCPUs (AMD EPYC).", "Our DFT code, r²SCAN DFPT Γ-point phonons, permittivity and Born charges with their ground state (12 atoms, 4×4×4 k-mesh, 6×6×6 k-mesh for the density and further k-points of its own for the field's response): 83 s on 16 vCPUs (AMD EPYC).", "pydefect, finite-size charge corrections, 31 runs: 2 to 3 s each on 4 vCPUs, summing to 66 s.", "Its runs, timed or not, include those on the perfect crystal, and the semilocal search for the defect's structures."]}}